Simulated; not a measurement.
{"formula": "Na6SnCl8", "space_group": "Fm-3m", "property": "orbital make-up of the electronic states", "method": {"name": "r²SCAN+rVV10, with Löwdin's projections of the states", "program": "our DFT code", "known_error": "In our tests on 61 crystals, our DFT code and VASP agreed within 0.05 eV on a centre and 1 point on a share nine times in ten, but another choice of orbitals often changes a share by 10 to 60% of itself, and typically moves a centre by 0.1 eV, or by 0.3 for an early metal's d and 0.7 for a metal's p."}, "notes": ["Our DFT code projects the states on free atoms' orbitals, made orthogonal by Löwdin's method, and our own script averages over energy, so counts and shares are approximate.", "A shell's centre is the mean energy of the middle 80% of its filled states, over all its element's atoms, and its marks are the means around their 10% and 90% points. Its count includes its share of the bonds, so a formally empty shell has one too.", "Energies are from the valence-band top, and states are counted down to −17 eV. A shell may have gaps between its marks, so its centre is a mean and needn't be a level. Weight in a distant band can pull a mark far out, and the centre too.", "The shares of the highest filled and the lowest empty state are means over any states that are degenerate with them. Those within 0.3 eV can differ, since a flatter band nearby can outweigh that state.", "The rest of the states lies in shells that aren't named, such as most elements' outer s, or in no orbital, as between the atoms. Most metals' empty p shells aren't projected on, so their neighbours' counts and shares take in part of that weight.", "These states are calculated without spin–orbit coupling, which would split Sn 5p.", "The remaining notes are on the crystal's structure and ground state.", "The gap of a halide in r²SCAN+rVV10 is typically 25 to 35% too narrow, by our tests."], "values": {"filled_shells": {"Sn 5s": {"electrons_per_atom": 1.9, "centre_eV": -4.56, "lower_mark_eV": -7.3, "upper_mark_eV": -0.1}, "Sn 5p": {"electrons_per_atom": 1.4, "centre_eV": null, "lower_mark_eV": null, "upper_mark_eV": -3.0}, "Cl 3p": {"electrons_per_atom": 5.7, "centre_eV": -2.8, "lower_mark_eV": -3.8, "upper_mark_eV": -2.2}}, "shares_within_0.3_eV_of_the_valence_band_top_percent": {"Cl 3p": 65, "Sn 5s": 33, "the rest": 2}, "shares_within_0.3_eV_of_the_conduction_band_bottom_percent": {"Sn 5p": 64, "Cl 3p": 17, "the rest": 19}, "shares_of_the_highest_filled_state_percent": {"Cl 3p": 65, "Sn 5s": 33, "the rest": 1}, "shares_of_the_lowest_empty_state_percent": {"Sn 5p": 62, "Cl 3p": 15, "the rest": 22}}, "structure": {"cell": {"a": 11.228}, "sites": [["Na", "24d", 0, 0.25, 0.25], ["Sn", "4a", 0, 0, 0], ["Cl", "8c", 0.25, 0.25, 0.25], ["Cl", "24e", 0.2509, 0, 0]], "relaxed_in": "r²SCAN+rVV10", "starting_structure": "a calculated one from the Alexandria database"}, "ground_state": {"method": "r²SCAN+rVV10", "program": "our DFT code", "energy_above_hull_meV_per_atom": 28, "magnetic_order": "none"}, "notes_on_the_results": {"notes": ["Part of Sn 5p lies far down, among the s bands, which pull its lower mark down to −15.0 eV, and can pull its centre too, which comes out at −5.09 eV, so neither is given as a value."]}, "run_times": {"this_property": ["Our DFT code, r²SCAN+rVV10 single point with density of states (15 atoms, 4×4×4 k-mesh, 9×9×9 k-mesh for the density of states): 20 s on 16 vCPUs (Intel Xeon)."]}}